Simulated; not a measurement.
{"material": "amorphous Ti₀.₇Ca₀.₃O₁.₇ on 4H-SiC", "family": "amorphous insulators on GaN and silicon carbide", "design": {"channel": "4H-SiC", "host": "Ti", "guest": "Ca", "share": 0.3, "nitrogen": 0}, "what": "one periodic stack of amorphous Ti₀.₇Ca₀.₃O₁.₇ and 4H-SiC(0001), with two interfaces", "formula": "Ca11Ti26C120H24O75Si120", "method": "Quenched from the melt with the learned potential PET-MAD, and partly relaxed in r²SCAN with the channel's inner planes held. The barriers use this stack's line-up, HSE06 edges for the channel, and dielectric-dependent PBE0 edges for the vibrating glass. The channel is two mirrored halves, whose backs are capped with hydrogen and face each other across a gap.", "check_against_measurements": {"summary": "Barriers for holes were compared with 18 photoemission values from three groups, mostly of simple oxides on GaN. A change of insulator within one group's values was 0.63 eV off, against 1.03 eV for predicting no change, but among the metal oxides alone it was hardly better than predicting no change. Barriers for electrons failed the same check (1.6 eV off, no better than no change), and oxynitrides, the interface's own dipole and the other properties are unchecked.", "properties": {"barrier for holes": {"bar": "missed, with an error in a change of 0.63 eV, where 0.5 was allowed and predicting no change gives 1.03", "least_change_taken_as_resolved": "0.65 eV"}}, "failed": {"barrier for electrons": "an error in a change of 1.63 eV, against a bar of 0.50 and 1.60 for predicting no change"}}, "known_limit": "Against 12 measured cases on GaN and SiC, ten of this method's conduction edges were within about 0.8 eV, as often high as low. MgO's was about 3 eV too low, and that of an oxide of Al and Ti 1.5 eV too high. So a change in the barrier for electrons between insulators was no better than predicting none.", "caveats": ["By our own rule, a cell is partly crystallised if its cations' strongest Bragg peak is over half a perfect crystal's. Glassy ones have 0.15 to 0.4 of it, and some lie between.", "The hybrid's gaps of these glasses can miss those of real films by about 2 eV either way. Silica's is 9.9 eV against a measured 8.9 (Afanas'ev and Stesmans, 2000), and MgO's barriers on GaN are 2.3 eV for holes and 0.1 for electrons, against a measured 1.2 and 2.8 (Supardan and colleagues, 2019)."], "quench_ps": 13.8, "partly_crystallised": false, "strongest_bragg_peak_of_the_cations": 0.321, "barriers_ev": {"electrons": -0.415, "holes": 2.384}, "r2scan_gap_at_one_k_point_ev": 1.53, "largest_force_left_ev_angstrom": 0.111, "structure_from_learned_potential": {"lattice_angstrom": [[9.228, 5.328, 0.0], [-9.228, 5.328, 0.0], [0.0, 0.0, 44.541]], "sites_fractional": [["Si", 0.0001, 0.5042, 0.6159], ["Si", 0.1723, 0.8366, 0.6156], ["Si", 0.0015, 0.0016, 0.6142], ["Si", 0.1626, 0.3324, 0.6153], ["Si", 0.338, 0.6698, 0.6169], ["Si", 0.33, 0.1642, 0.6154], ["Si", 0.4967, 0.4977, 0.6148], ["Si", 0.6725, 0.8323, 0.616], ["Si", 0.4998, 0.0007, 0.6148], ["Si", 0.6661, 0.3428, 0.6157], ["Si", 0.8387, 0.6692, 0.6152], ["Si", 0.8325, 0.1686, 0.6147], ["C", 0.1703, 0.6689, 0.6021], ["C", 0.3342, 0.0009, 0.6006], ["C", 0.1664, 0.1681, 0.6007], ["C", 0.3314, 0.5012, 0.6019], ["C", 0.5046, 0.8341, 0.602], ["C", 0.4962, 0.3318, 0.601], ["C", 0.6679, 0.6644, 0.6015], ["C", 0.8343, 0.0014, 0.6009], ["C", 0.6659, 0.1711, 0.6023], ["C", 0.8355, 0.5031, 0.6006], ["C", 0.0048, 0.8361, 0.6011], ["C", 0.9986, 0.3364, 0.6011], ["Si", 0.1674, 0.667, 0.5592], ["Si", 0.3331, 1.0, 0.5586], ["Si", 0.1667, 0.1669, 0.5586], ["Si", 0.3327, 0.5004, 0.5591], ["Si", 0.5008, 0.8331, 0.5592], ["Si", 0.4992, 0.3328, 0.5588], ["Si", 0.6669, 0.666, 0.559], ["Si", 0.8333, 0.0001, 0.5587], ["Si", 0.6664, 0.1677, 0.5592], ["Si", 0.8337, 0.5005, 0.5587], ["Si", 0.0011, 0.8337, 0.5587], ["Si", 0.9997, 0.3341, 0.5589], ["C", 0.1667, 0.5, 0.5447], ["C", 0.3333, 0.8333, 0.5447], ["C", 0.1667, 1.0, 0.5447], ["C", 0.3333, 0.3333, 0.5447], ["C", 0.5, 0.6667, 0.5447], ["C", 0.5, 0.1667, 0.5447], ["C", 0.6667, 0.5, 0.5447], ["C", 0.8333, 0.8333, 0.5447], ["C", 0.6667, 1.0, 0.5447], ["C", 0.8333, 0.3333, 0.5447], ["C", 0.0, 0.6667, 0.5447], ["C", 0.0, 0.1667, 0.5447], ["Si", 0.1667, 0.5, 0.5022], ["Si", 0.3333, 0.8333, 0.5022], ["Si", 0.1667, 1.0, 0.5022], ["Si", 0.3333, 0.3333, 0.5022], ["Si", 0.5, 0.6667, 0.5022], ["Si", 0.5, 0.1667, 0.5022], ["Si", 0.6667, 0.5, 0.5022], ["Si", 0.8333, 0.8333, 0.5022], ["Si", 0.6667, 1.0, 0.5022], ["Si", 0.8333, 0.3333, 0.5022], ["Si", 0.0, 0.6667, 0.5022], ["Si", 0.0, 0.1667, 0.5022], ["C", 0.1667, 0.6667, 0.488], ["C", 0.3333, 0.0, 0.488], ["C", 0.1667, 0.1667, 0.488], ["C", 0.3333, 0.5, 0.488], ["C", 0.5, 0.8333, 0.488], ["C", 0.5, 0.3333, 0.488], ["C", 0.6667, 0.6667, 0.488], ["C", 0.8333, 0.0, 0.488], ["C", 0.6667, 0.1667, 0.488], ["C", 0.8333, 0.5, 0.488], ["C", 0.0, 0.8333, 0.488], ["C", 0.0, 0.3333, 0.488], ["Si", 0.1667, 0.6667, 0.4457], ["Si", 0.3333, 0.0, 0.4457], ["Si", 0.1667, 0.1667, 0.4457], ["Si", 0.3333, 0.5, 0.4457], ["Si", 0.5, 0.8333, 0.4457], ["Si", 0.5, 0.3333, 0.4457], ["Si", 0.6667, 0.6667, 0.4457], ["Si", 0.8333, 0.0, 0.4457], ["Si", 0.6667, 0.1667, 0.4457], ["Si", 0.8333, 0.5, 0.4457], ["Si", 0.0, 0.8333, 0.4457], ["Si", 0.0, 0.3333, 0.4457], ["C", 1.0, 0.5, 0.4317], ["C", 0.1667, 0.8333, 0.4317], ["C", 0.0, 0.0, 0.4317], ["C", 0.1667, 0.3333, 0.4317], ["C", 0.3333, 0.6667, 0.4317], ["C", 0.3333, 0.1667, 0.4317], ["C", 0.5, 0.5, 0.4317], ["C", 0.6667, 0.8333, 0.4317], ["C", 0.5, 1.0, 0.4317], ["C", 0.6667, 0.3333, 0.4317], ["C", 0.8333, 0.6667, 0.4317], ["C", 0.8333, 0.1667, 0.4317], ["Si", 1.0, 0.5, 0.3891], ["Si", 0.1667, 0.8333, 0.3891], ["Si", 0.0, 0.0, 0.3891], ["Si", 0.1667, 0.3333, 0.3891], ["Si", 0.3333, 0.6667, 0.3891], ["Si", 0.3333, 0.1667, 0.3891], ["Si", 0.5, 0.5, 0.3891], ["Si", 0.6667, 0.8333, 0.3891], ["Si", 0.5, 1.0, 0.3891], ["Si", 0.6667, 0.3333, 0.3891], ["Si", 0.8333, 0.6667, 0.3891], ["Si", 0.8333, 0.1667, 0.3891], ["C", 0.1667, 0.6667, 0.375], ["C", 0.3333, 0.0, 0.375], ["C", 0.1667, 0.1667, 0.375], ["C", 0.3333, 0.5, 0.375], ["C", 0.5, 0.8333, 0.375], ["C", 0.5, 0.3333, 0.375], ["C", 0.6667, 0.6667, 0.375], ["C", 0.8333, 0.0, 0.375], ["C", 0.6667, 0.1667, 0.375], ["C", 0.8333, 0.5, 0.375], ["C", 0.0, 0.8333, 0.375], ["C", 0.0, 0.3333, 0.375], ["H", 0.1667, 0.6667, 0.351], ["H", 0.3333, 0.0, 0.351], ["H", 0.1667, 0.1667, 0.351], ["H", 0.3333, 0.5, 0.351], ["H", 0.5, 0.8333, 0.351], ["H", 0.5, 0.3333, 0.351], ["H", 0.6667, 0.6667, 0.351], ["H", 0.8333, 0.0, 0.351], ["H", 0.6667, 0.1667, 0.351], ["H", 0.8333, 0.5, 0.351], ["H", 0.0, 0.8333, 0.351], ["H", 0.0, 0.3333, 0.351], ["Si", 0.9963, 0.5035, 0.999], ["Si", 0.1651, 0.8368, 0.002], ["Si", 0.995, 0.0005, 0.0001], ["Si", 0.1587, 0.3342, 0.9999], ["Si", 0.3248, 0.6644, 0.9972], ["Si", 0.3268, 0.1669, 0.001], ["Si", 0.491, 0.4976, 0.9982], ["Si", 0.6654, 0.8354, 0.9991], ["Si", 0.4938, 0.0026, 0.9988], ["Si", 0.6629, 0.3403, 0.9984], ["Si", 0.8311, 0.6693, 0.9988], ["Si", 0.8288, 0.1674, 0.0012], ["C", 0.1628, 0.6675, 0.0139], ["C", 0.3317, 0.003, 0.015], ["C", 0.1611, 0.1685, 0.0139], ["C", 0.3267, 0.5, 0.0133], ["C", 0.4956, 0.8342, 0.0117], ["C", 0.4944, 0.3338, 0.0138], ["C", 0.6615, 0.6664, 0.0127], ["C", 0.8294, 0.0006, 0.0147], ["C", 0.6614, 0.1687, 0.0128], ["C", 0.8315, 0.5031, 0.0137], ["C", 0.9971, 0.8357, 0.0143], ["C", 0.9948, 0.3359, 0.0139], ["Si", 0.1659, 0.6663, 0.0563], ["Si", 0.3338, 0.0008, 0.057], ["Si", 0.1658, 0.1673, 0.0565], ["Si", 0.3323, 0.5002, 0.0559], ["Si", 0.4991, 0.8333, 0.0555], ["Si", 0.4993, 0.3337, 0.0562], ["Si", 0.6656, 0.6664, 0.0557], ["Si", 0.8325, 0.9996, 0.0567], ["Si", 0.6654, 0.1669, 0.056], ["Si", 0.8332, 0.5006, 0.056], ["Si", 0.9991, 0.8335, 0.0566], ["Si", 0.9993, 0.3342, 0.0565], ["C", 0.1667, 0.5, 0.0705], ["C", 0.3333, 0.8333, 0.0705], ["C", 0.1667, 1.0, 0.0705], ["C", 0.3333, 0.3333, 0.0705], ["C", 0.5, 0.6667, 0.0705], ["C", 0.5, 0.1667, 0.0705], ["C", 0.6667, 0.5, 0.0705], ["C", 0.8333, 0.8333, 0.0705], ["C", 0.6667, 1.0, 0.0705], ["C", 0.8333, 0.3333, 0.0705], ["C", 0.0, 0.6667, 0.0705], ["C", 0.0, 0.1667, 0.0705], ["Si", 0.1667, 0.5, 0.1131], ["Si", 0.3333, 0.8333, 0.1131], ["Si", 0.1667, 1.0, 0.1131], ["Si", 0.3333, 0.3333, 0.1131], ["Si", 0.5, 0.6667, 0.1131], ["Si", 0.5, 0.1667, 0.1131], ["Si", 0.6667, 0.5, 0.1131], ["Si", 0.8333, 0.8333, 0.1131], ["Si", 0.6667, 1.0, 0.1131], ["Si", 0.8333, 0.3333, 0.1131], ["Si", 0.0, 0.6667, 0.1131], ["Si", 0.0, 0.1667, 0.1131], ["C", 0.1667, 0.6667, 0.1272], ["C", 0.3333, 0.0, 0.1272], ["C", 0.1667, 0.1667, 0.1272], ["C", 0.3333, 0.5, 0.1272], ["C", 0.5, 0.8333, 0.1272], ["C", 0.5, 0.3333, 0.1272], ["C", 0.6667, 0.6667, 0.1272], ["C", 0.8333, 0.0, 0.1272], ["C", 0.6667, 0.1667, 0.1272], ["C", 0.8333, 0.5, 0.1272], ["C", 0.0, 0.8333, 0.1272], ["C", 0.0, 0.3333, 0.1272], ["Si", 0.1667, 0.6667, 0.1696], ["Si", 0.3333, 0.0, 0.1696], ["Si", 0.1667, 0.1667, 0.1696], ["Si", 0.3333, 0.5, 0.1696], ["Si", 0.5, 0.8333, 0.1696], ["Si", 0.5, 0.3333, 0.1696], ["Si", 0.6667, 0.6667, 0.1696], ["Si", 0.8333, 0.0, 0.1696], ["Si", 0.6667, 0.1667, 0.1696], ["Si", 0.8333, 0.5, 0.1696], ["Si", 0.0, 0.8333, 0.1696], ["Si", 0.0, 0.3333, 0.1696], ["C", 1.0, 0.5, 0.1836], ["C", 0.1667, 0.8333, 0.1836], ["C", 0.0, 0.0, 0.1836], ["C", 0.1667, 0.3333, 0.1836], ["C", 0.3333, 0.6667, 0.1836], ["C", 0.3333, 0.1667, 0.1836], ["C", 0.5, 0.5, 0.1836], ["C", 0.6667, 0.8333, 0.1836], ["C", 0.5, 1.0, 0.1836], ["C", 0.6667, 0.3333, 0.1836], ["C", 0.8333, 0.6667, 0.1836], ["C", 0.8333, 0.1667, 0.1836], ["Si", 1.0, 0.5, 0.2261], ["Si", 0.1667, 0.8333, 0.2261], ["Si", 0.0, 0.0, 0.2261], ["Si", 0.1667, 0.3333, 0.2261], ["Si", 0.3333, 0.6667, 0.2261], ["Si", 0.3333, 0.1667, 0.2261], ["Si", 0.5, 0.5, 0.2261], ["Si", 0.6667, 0.8333, 0.2261], ["Si", 0.5, 1.0, 0.2261], ["Si", 0.6667, 0.3333, 0.2261], ["Si", 0.8333, 0.6667, 0.2261], ["Si", 0.8333, 0.1667, 0.2261], ["C", 0.1667, 0.6667, 0.2403], ["C", 0.3333, 0.0, 0.2403], ["C", 0.1667, 0.1667, 0.2403], ["C", 0.3333, 0.5, 0.2403], ["C", 0.5, 0.8333, 0.2403], ["C", 0.5, 0.3333, 0.2403], ["C", 0.6667, 0.6667, 0.2403], ["C", 0.8333, 0.0, 0.2403], ["C", 0.6667, 0.1667, 0.2403], ["C", 0.8333, 0.5, 0.2403], ["C", 0.0, 0.8333, 0.2403], ["C", 0.0, 0.3333, 0.2403], ["H", 0.1667, 0.6667, 0.2643], ["H", 0.3333, 0.0, 0.2643], ["H", 0.1667, 0.1667, 0.2643], ["H", 0.3333, 0.5, 0.2643], ["H", 0.5, 0.8333, 0.2643], ["H", 0.5, 0.3333, 0.2643], ["H", 0.6667, 0.6667, 0.2643], ["H", 0.8333, 0.0, 0.2643], ["H", 0.6667, 0.1667, 0.2643], ["H", 0.8333, 0.5, 0.2643], ["H", 0.0, 0.8333, 0.2643], ["H", 0.0, 0.3333, 0.2643], ["O", 0.2381, 0.2609, 0.7534], ["O", 0.7891, 0.5239, 0.8364], ["Ti", 0.4119, 0.5933, 0.8839], ["Ti", 0.2614, 0.4066, 0.7764], ["Ca", 0.2487, 0.4711, 0.6924], ["O", 0.4432, 0.1671, 0.9135], ["O", 0.7061, 0.7697, 0.808], ["Ti", 0.1414, 0.8202, 0.8045], ["Ti", 0.8639, 0.8626, 0.7791], ["O", 0.9918, 0.2973, 0.7022], ["O", 0.8635, 0.6862, 0.6517], ["O", 0.3033, 0.1479, 0.9638], ["Ca", 0.5805, 0.5175, 0.8148], ["Ca", 0.4843, 0.8248, 0.9317], ["O", 0.1425, 0.1654, 0.6975], ["Ti", 0.6287, 0.8376, 0.8341], ["O", 0.68, 0.1664, 0.8675], ["Ti", 0.3137, 0.0072, 0.9403], ["O", 0.0109, 0.8433, 0.6943], ["Ca", 0.0152, 0.7039, 0.9328], ["O", 0.4752, 0.4841, 0.9621], ["O", 0.9176, 0.458, 0.7664], ["O", 0.2358, 0.4726, 0.908], ["O", 0.6545, 0.4647, 0.7632], ["O", 0.0066, 0.5077, 0.9612], ["Ti", 0.4794, 0.2776, 0.8806], ["O", 0.4571, 0.5522, 0.7711], ["O", 0.4505, 0.4624, 0.7121], ["O", 0.9553, 0.0732, 0.9057], ["O", 0.9236, 0.5482, 0.711], ["O", 0.7235, 0.2508, 0.8025], ["Ti", 0.5993, 0.1319, 0.8323], ["O", 0.494, 0.6482, 0.8453], ["O", 0.7037, 0.0265, 0.9132], ["O", 0.0019, 0.0021, 0.6513], ["O", 0.6856, 0.4071, 0.8952], ["Ca", 0.6583, 0.5745, 0.9298], ["O", 0.3508, 0.7424, 0.8819], ["O", 0.9618, 0.7813, 0.7998], ["Ca", 0.801, 0.3241, 0.6857], ["O", 0.1877, 0.4963, 0.7473], ["O", 0.4677, 0.9344, 0.7083], ["O", 0.852, 0.0324, 0.7871], ["O", 0.3101, 0.1435, 0.6519], ["O", 0.0682, 0.3106, 0.7944], ["O", 0.8557, 0.9906, 0.6992], ["Ti", 0.083, 0.591, 0.7421], ["O", 0.1439, 0.3203, 0.6515], ["Ti", 0.5703, 0.4488, 0.6827], ["Ti", 0.2756, 0.1588, 0.8293], ["O", 0.7039, 0.6287, 0.6991], ["O", 0.2037, 0.9009, 0.9087], ["Ti", 0.8476, 0.1389, 0.8834], ["O", 0.3108, 0.6568, 0.9611], ["O", 0.2849, 0.0353, 0.716], ["O", 0.4848, 0.2198, 0.8384], ["O", 0.8396, 0.6768, 0.9627], ["O", 0.8301, 0.1615, 0.964], ["O", 0.5401, 0.9421, 0.8225], ["O", 0.1399, 0.3292, 0.9622], ["Ca", 0.957, 0.4464, 0.8188], ["O", 0.5569, 0.6967, 0.9064], ["O", 0.4547, 0.4305, 0.8887], ["Ti", 0.0134, 0.6712, 0.6808], ["O", 0.6686, 0.3768, 0.6513], ["O", 0.1863, 0.691, 0.7013], ["Ti", 0.5016, 0.1194, 0.7229], ["Ti", 0.1743, 0.0345, 0.6818], ["Ti", 0.7217, 0.3295, 0.7652], ["Ca", 0.3073, 0.3181, 0.9318], ["Ti", 0.5936, 0.5721, 0.7425], ["O", 0.8571, 0.7163, 0.8929], ["O", 0.1782, 0.8537, 0.9654], ["Ti", 0.9795, 0.1635, 0.6767], ["O", 0.5603, 0.2826, 0.7005], ["O", 0.9818, 0.0033, 0.9634], ["Ca", 0.9647, 0.1654, 0.7449], ["O", 0.8369, 0.1709, 0.6514], ["O", 0.4754, 0.0051, 0.9605], ["O", 0.664, 0.3556, 0.9628], ["O", 0.1575, 0.67, 0.8265], ["O", 0.3478, 0.681, 0.6544], ["O", 0.0707, 0.0743, 0.8293], ["O", 0.1939, 0.9033, 0.846], ["Ti", 0.2373, 0.0856, 0.7547], ["O", 0.7972, 0.987, 0.8518], ["O", 0.4825, 0.4869, 0.6515], ["Ti", 0.8389, 0.0189, 0.942], ["Ti", 0.1989, 0.7483, 0.8653], ["O", 0.273, 0.1758, 0.8702], ["Ti", 0.8361, 0.5561, 0.8747], ["Ti", 0.824, 0.8217, 0.6811], ["O", 0.6969, 0.8243, 0.6521], ["Ti", 0.0885, 0.4272, 0.9343], ["O", 0.9328, 0.3121, 0.911], ["O", 0.7116, 0.2101, 0.7349], ["O", 0.9509, 0.2643, 0.8496], ["Ti", 0.3551, 0.8383, 0.6773], ["O", 0.1863, 0.8392, 0.6534], ["O", 0.4664, 0.1666, 0.7588], ["Ca", 0.0392, 0.9527, 0.877], ["O", 0.4804, 0.9829, 0.651], ["O", 0.0405, 0.9862, 0.7555], ["O", 0.995, 0.5194, 0.6527], ["O", 0.7423, 0.7613, 0.7496], ["Ca", 0.6882, 0.2307, 0.9283], ["O", 0.3265, 0.3318, 0.8117], ["O", 0.1566, 0.745, 0.7661], ["Ti", 0.9595, 0.1482, 0.8197], ["O", 0.6814, 0.8537, 0.9616], ["O", 0.2512, 0.0259, 0.7943], ["O", 0.0309, 0.6036, 0.883]]}, "structure_after_r2scan": {"lattice_angstrom": [[9.228, 5.328, 0.0], [-9.228, 5.328, 0.0], [0.0, 0.0, 44.541]], "sites_fractional": [["Si", 0.0015, 0.5025, 0.6159], ["Si", 0.1737, 0.8347, 0.6155], ["Si", 0.0031, 0.9993, 0.6141], ["Si", 0.1641, 0.33, 0.6151], ["Si", 0.3391, 0.6681, 0.6166], ["Si", 0.3318, 0.1628, 0.6153], ["Si", 0.4981, 0.496, 0.6155], ["Si", 0.6735, 0.8307, 0.6163], ["Si", 0.5011, 0.9994, 0.6151], ["Si", 0.6684, 0.3408, 0.6154], ["Si", 0.8402, 0.6676, 0.6152], ["Si", 0.8342, 0.1665, 0.6149], ["C", 0.1713, 0.6672, 0.6021], ["C", 0.3357, 0.9996, 0.6007], ["C", 0.1678, 0.1663, 0.6007], ["C", 0.333, 0.4993, 0.6023], ["C", 0.5059, 0.8332, 0.6022], ["C", 0.498, 0.3308, 0.6013], ["C", 0.6685, 0.6627, 0.6019], ["C", 0.8354, 0.9997, 0.6012], ["C", 0.6676, 0.1693, 0.6025], ["C", 0.837, 0.5017, 0.6006], ["C", 0.0058, 0.8343, 0.6011], ["C", 0.0, 0.3347, 0.6014], ["Si", 0.1675, 0.6667, 0.5592], ["Si", 0.3333, 0.9998, 0.5586], ["Si", 0.1668, 0.1665, 0.5586], ["Si", 0.3331, 0.5, 0.5592], ["Si", 0.5012, 0.833, 0.5593], ["Si", 0.4994, 0.3326, 0.5589], ["Si", 0.6669, 0.6656, 0.5592], ["Si", 0.8334, 0.9998, 0.5588], ["Si", 0.6667, 0.1673, 0.5592], ["Si", 0.834, 0.5003, 0.5587], ["Si", 0.0014, 0.8335, 0.5587], ["Si", 0.9998, 0.3338, 0.5589], ["C", 0.1667, 0.5, 0.5447], ["C", 0.3333, 0.8333, 0.5447], ["C", 0.1667, 1.0, 0.5447], ["C", 0.3333, 0.3333, 0.5447], ["C", 0.5, 0.6667, 0.5447], ["C", 0.5, 0.1667, 0.5447], ["C", 0.6667, 0.5, 0.5447], ["C", 0.8333, 0.8333, 0.5447], ["C", 0.6667, 1.0, 0.5447], ["C", 0.8333, 0.3333, 0.5447], ["C", 0.0, 0.6667, 0.5447], ["C", 0.0, 0.1667, 0.5447], ["Si", 0.1667, 0.5, 0.5022], ["Si", 0.3333, 0.8333, 0.5022], ["Si", 0.1667, 1.0, 0.5022], ["Si", 0.3333, 0.3333, 0.5022], ["Si", 0.5, 0.6667, 0.5022], ["Si", 0.5, 0.1667, 0.5022], ["Si", 0.6667, 0.5, 0.5022], ["Si", 0.8333, 0.8333, 0.5022], ["Si", 0.6667, 1.0, 0.5022], ["Si", 0.8333, 0.3333, 0.5022], ["Si", 0.0, 0.6667, 0.5022], ["Si", 0.0, 0.1667, 0.5022], ["C", 0.1667, 0.6667, 0.488], ["C", 0.3333, 0.0, 0.488], ["C", 0.1667, 0.1667, 0.488], ["C", 0.3333, 0.5, 0.488], ["C", 0.5, 0.8333, 0.488], ["C", 0.5, 0.3333, 0.488], ["C", 0.6667, 0.6667, 0.488], ["C", 0.8333, 0.0, 0.488], ["C", 0.6667, 0.1667, 0.488], ["C", 0.8333, 0.5, 0.488], ["C", 0.0, 0.8333, 0.488], ["C", 0.0, 0.3333, 0.488], ["Si", 0.1667, 0.6667, 0.4457], ["Si", 0.3333, 0.0, 0.4457], ["Si", 0.1667, 0.1667, 0.4457], ["Si", 0.3333, 0.5, 0.4457], ["Si", 0.5, 0.8333, 0.4457], ["Si", 0.5, 0.3333, 0.4457], ["Si", 0.6667, 0.6667, 0.4457], ["Si", 0.8333, 0.0, 0.4457], ["Si", 0.6667, 0.1667, 0.4457], ["Si", 0.8333, 0.5, 0.4457], ["Si", 0.0, 0.8333, 0.4457], ["Si", 0.0, 0.3333, 0.4457], ["C", 1.0, 0.5, 0.4317], ["C", 0.1667, 0.8333, 0.4317], ["C", 0.0, 0.0, 0.4317], ["C", 0.1667, 0.3333, 0.4317], ["C", 0.3333, 0.6667, 0.4317], ["C", 0.3333, 0.1667, 0.4317], ["C", 0.5, 0.5, 0.4317], ["C", 0.6667, 0.8333, 0.4317], ["C", 0.5, 1.0, 0.4317], ["C", 0.6667, 0.3333, 0.4317], ["C", 0.8333, 0.6667, 0.4317], ["C", 0.8333, 0.1667, 0.4317], ["Si", 1.0, 0.5, 0.3891], ["Si", 0.1667, 0.8333, 0.3891], ["Si", 0.0, 0.0, 0.3891], ["Si", 0.1667, 0.3333, 0.3891], ["Si", 0.3333, 0.6667, 0.3891], ["Si", 0.3333, 0.1667, 0.3891], ["Si", 0.5, 0.5, 0.3891], ["Si", 0.6667, 0.8333, 0.3891], ["Si", 0.5, 1.0, 0.3891], ["Si", 0.6667, 0.3333, 0.3891], ["Si", 0.8333, 0.6667, 0.3891], ["Si", 0.8333, 0.1667, 0.3891], ["C", 0.1667, 0.6667, 0.375], ["C", 0.3333, 0.0, 0.375], ["C", 0.1667, 0.1667, 0.375], ["C", 0.3333, 0.5, 0.375], ["C", 0.5, 0.8333, 0.375], ["C", 0.5, 0.3333, 0.375], ["C", 0.6667, 0.6667, 0.375], ["C", 0.8333, 0.0, 0.375], ["C", 0.6667, 0.1667, 0.375], ["C", 0.8333, 0.5, 0.375], ["C", 0.0, 0.8333, 0.375], ["C", 0.0, 0.3333, 0.375], ["H", 0.1667, 0.6667, 0.351], ["H", 0.3333, 0.0, 0.351], ["H", 0.1667, 0.1667, 0.351], ["H", 0.3333, 0.5, 0.351], ["H", 0.5, 0.8333, 0.351], ["H", 0.5, 0.3333, 0.351], ["H", 0.6667, 0.6667, 0.351], ["H", 0.8333, 0.0, 0.351], ["H", 0.6667, 0.1667, 0.351], ["H", 0.8333, 0.5, 0.351], ["H", 0.0, 0.8333, 0.351], ["H", 0.0, 0.3333, 0.351], ["Si", 0.9978, 0.5012, 0.9991], ["Si", 0.1663, 0.8354, 0.0023], ["Si", 0.9973, 0.9988, 0.0008], ["Si", 0.1614, 0.3333, 0.0002], ["Si", 0.3263, 0.663, 0.9975], ["Si", 0.3295, 0.1645, 0.0009], ["Si", 0.4925, 0.4954, 0.9984], ["Si", 0.6676, 0.8338, 0.9998], ["Si", 0.4964, 0.9998, 0.9996], ["Si", 0.6646, 0.3377, 0.9985], ["Si", 0.8327, 0.6672, 0.9991], ["Si", 0.8311, 0.1649, 0.0014], ["C", 0.1639, 0.6661, 0.0139], ["C", 0.3335, 0.0011, 0.0151], ["C", 0.1641, 0.1675, 0.0138], ["C", 0.3287, 0.4991, 0.0134], ["C", 0.4972, 0.832, 0.0121], ["C", 0.4964, 0.3319, 0.0138], ["C", 0.663, 0.6645, 0.0128], ["C", 0.8316, 0.9992, 0.0151], ["C", 0.6638, 0.1671, 0.0128], ["C", 0.8326, 0.5008, 0.0136], ["C", 0.9984, 0.8337, 0.0145], ["C", 0.9966, 0.3341, 0.0139], ["Si", 0.1659, 0.666, 0.0563], ["Si", 0.334, 0.0006, 0.057], ["Si", 0.1664, 0.1672, 0.0565], ["Si", 0.3326, 0.4999, 0.0559], ["Si", 0.4993, 0.8327, 0.0557], ["Si", 0.4994, 0.3331, 0.0561], ["Si", 0.6658, 0.6659, 0.0558], ["Si", 0.8329, 0.9995, 0.0569], ["Si", 0.6658, 0.1667, 0.056], ["Si", 0.8335, 0.5002, 0.056], ["Si", 0.9992, 0.833, 0.0567], ["Si", 0.9995, 0.3339, 0.0565], ["C", 0.1667, 0.5, 0.0705], ["C", 0.3333, 0.8333, 0.0705], ["C", 0.1667, 1.0, 0.0705], ["C", 0.3333, 0.3333, 0.0705], ["C", 0.5, 0.6667, 0.0705], ["C", 0.5, 0.1667, 0.0705], ["C", 0.6667, 0.5, 0.0705], ["C", 0.8333, 0.8333, 0.0705], ["C", 0.6667, 1.0, 0.0705], ["C", 0.8333, 0.3333, 0.0705], ["C", 0.0, 0.6667, 0.0705], ["C", 0.0, 0.1667, 0.0705], ["Si", 0.1667, 0.5, 0.1131], ["Si", 0.3333, 0.8333, 0.1131], ["Si", 0.1667, 1.0, 0.1131], ["Si", 0.3333, 0.3333, 0.1131], ["Si", 0.5, 0.6667, 0.1131], ["Si", 0.5, 0.1667, 0.1131], ["Si", 0.6667, 0.5, 0.1131], ["Si", 0.8333, 0.8333, 0.1131], ["Si", 0.6667, 1.0, 0.1131], ["Si", 0.8333, 0.3333, 0.1131], ["Si", 0.0, 0.6667, 0.1131], ["Si", 0.0, 0.1667, 0.1131], ["C", 0.1667, 0.6667, 0.1272], ["C", 0.3333, 0.0, 0.1272], ["C", 0.1667, 0.1667, 0.1272], ["C", 0.3333, 0.5, 0.1272], ["C", 0.5, 0.8333, 0.1272], ["C", 0.5, 0.3333, 0.1272], ["C", 0.6667, 0.6667, 0.1272], ["C", 0.8333, 0.0, 0.1272], ["C", 0.6667, 0.1667, 0.1272], ["C", 0.8333, 0.5, 0.1272], ["C", 0.0, 0.8333, 0.1272], ["C", 0.0, 0.3333, 0.1272], ["Si", 0.1667, 0.6667, 0.1696], ["Si", 0.3333, 0.0, 0.1696], ["Si", 0.1667, 0.1667, 0.1696], ["Si", 0.3333, 0.5, 0.1696], ["Si", 0.5, 0.8333, 0.1696], ["Si", 0.5, 0.3333, 0.1696], ["Si", 0.6667, 0.6667, 0.1696], ["Si", 0.8333, 0.0, 0.1696], ["Si", 0.6667, 0.1667, 0.1696], ["Si", 0.8333, 0.5, 0.1696], ["Si", 0.0, 0.8333, 0.1696], ["Si", 0.0, 0.3333, 0.1696], ["C", 1.0, 0.5, 0.1836], ["C", 0.1667, 0.8333, 0.1836], ["C", 0.0, 0.0, 0.1836], ["C", 0.1667, 0.3333, 0.1836], ["C", 0.3333, 0.6667, 0.1836], ["C", 0.3333, 0.1667, 0.1836], ["C", 0.5, 0.5, 0.1836], ["C", 0.6667, 0.8333, 0.1836], ["C", 0.5, 1.0, 0.1836], ["C", 0.6667, 0.3333, 0.1836], ["C", 0.8333, 0.6667, 0.1836], ["C", 0.8333, 0.1667, 0.1836], ["Si", 1.0, 0.5, 0.2261], ["Si", 0.1667, 0.8333, 0.2261], ["Si", 0.0, 0.0, 0.2261], ["Si", 0.1667, 0.3333, 0.2261], ["Si", 0.3333, 0.6667, 0.2261], ["Si", 0.3333, 0.1667, 0.2261], ["Si", 0.5, 0.5, 0.2261], ["Si", 0.6667, 0.8333, 0.2261], ["Si", 0.5, 1.0, 0.2261], ["Si", 0.6667, 0.3333, 0.2261], ["Si", 0.8333, 0.6667, 0.2261], ["Si", 0.8333, 0.1667, 0.2261], ["C", 0.1667, 0.6667, 0.2403], ["C", 0.3333, 0.0, 0.2403], ["C", 0.1667, 0.1667, 0.2403], ["C", 0.3333, 0.5, 0.2403], ["C", 0.5, 0.8333, 0.2403], ["C", 0.5, 0.3333, 0.2403], ["C", 0.6667, 0.6667, 0.2403], ["C", 0.8333, 0.0, 0.2403], ["C", 0.6667, 0.1667, 0.2403], ["C", 0.8333, 0.5, 0.2403], ["C", 0.0, 0.8333, 0.2403], ["C", 0.0, 0.3333, 0.2403], ["H", 0.1667, 0.6667, 0.2643], ["H", 0.3333, 0.0, 0.2643], ["H", 0.1667, 0.1667, 0.2643], ["H", 0.3333, 0.5, 0.2643], ["H", 0.5, 0.8333, 0.2643], ["H", 0.5, 0.3333, 0.2643], ["H", 0.6667, 0.6667, 0.2643], ["H", 0.8333, 0.0, 0.2643], ["H", 0.6667, 0.1667, 0.2643], ["H", 0.8333, 0.5, 0.2643], ["H", 0.0, 0.8333, 0.2643], ["H", 0.0, 0.3333, 0.2643], ["O", 0.2565, 0.2436, 0.7532], ["O", 0.8145, 0.5108, 0.8372], ["Ti", 0.4312, 0.5859, 0.8849], ["Ti", 0.2833, 0.3953, 0.7749], ["Ca", 0.271, 0.4567, 0.6909], ["O", 0.4571, 0.1553, 0.9138], ["O", 0.7332, 0.7589, 0.8095], ["Ti", 0.164, 0.8076, 0.8063], ["Ti", 0.8879, 0.8498, 0.78], ["O", 0.0014, 0.2902, 0.7029], ["O", 0.8663, 0.6827, 0.6518], ["O", 0.312, 0.1436, 0.9635], ["Ca", 0.6062, 0.5083, 0.8145], ["Ca", 0.4929, 0.8171, 0.9318], ["O", 0.1478, 0.1577, 0.6982], ["Ti", 0.6571, 0.8302, 0.8352], ["O", 0.7083, 0.1622, 0.8665], ["Ti", 0.3237, 0.9998, 0.9408], ["O", 0.0162, 0.8387, 0.6945], ["Ca", 0.0204, 0.7022, 0.9336], ["O", 0.4764, 0.4787, 0.9624], ["O", 0.9429, 0.4463, 0.7657], ["O", 0.2512, 0.4716, 0.9087], ["O", 0.6743, 0.4497, 0.7633], ["O", 0.0086, 0.5033, 0.9613], ["Ti", 0.4889, 0.2659, 0.8813], ["O", 0.4808, 0.5406, 0.7716], ["O", 0.4648, 0.4473, 0.7134], ["O", 0.9715, 0.0662, 0.9066], ["O", 0.9361, 0.544, 0.7117], ["O", 0.7472, 0.242, 0.8017], ["Ti", 0.6234, 0.1245, 0.8318], ["O", 0.525, 0.6426, 0.8473], ["O", 0.7177, 0.0206, 0.9127], ["O", 0.0047, 0.9968, 0.6515], ["O", 0.7, 0.3956, 0.8954], ["Ca", 0.6616, 0.55, 0.9309], ["O", 0.3708, 0.7376, 0.8827], ["O", 0.9848, 0.7692, 0.8018], ["Ca", 0.8143, 0.324, 0.6853], ["O", 0.2137, 0.4885, 0.7461], ["O", 0.4795, 0.9222, 0.7083], ["O", 0.8759, 0.0214, 0.7867], ["O", 0.3139, 0.1438, 0.652], ["O", 0.0966, 0.3058, 0.7945], ["O", 0.863, 0.9844, 0.6997], ["Ti", 0.107, 0.5841, 0.7409], ["O", 0.1466, 0.3141, 0.6515], ["Ti", 0.5812, 0.4418, 0.6818], ["Ti", 0.2994, 0.1472, 0.8283], ["O", 0.7115, 0.6232, 0.6991], ["O", 0.2223, 0.8853, 0.9085], ["Ti", 0.8713, 0.1373, 0.8838], ["O", 0.3131, 0.6558, 0.9612], ["O", 0.299, 0.0282, 0.714], ["O", 0.5054, 0.2079, 0.8397], ["O", 0.8422, 0.6735, 0.963], ["O", 0.8332, 0.155, 0.9642], ["O", 0.5687, 0.9352, 0.8237], ["O", 0.1458, 0.3306, 0.9624], ["Ca", 0.9829, 0.4386, 0.8179], ["O", 0.5707, 0.6866, 0.9086], ["O", 0.465, 0.4189, 0.8915], ["Ti", 0.0199, 0.6674, 0.6811], ["O", 0.6733, 0.3738, 0.6513], ["O", 0.1952, 0.6913, 0.702], ["Ti", 0.5201, 0.1097, 0.7217], ["Ti", 0.1803, 0.0279, 0.6812], ["Ti", 0.7496, 0.3225, 0.7644], ["Ca", 0.3072, 0.3083, 0.932], ["Ti", 0.6136, 0.5588, 0.7424], ["O", 0.8704, 0.7031, 0.892], ["O", 0.181, 0.8534, 0.9657], ["Ti", 0.9849, 0.1598, 0.6762], ["O", 0.5759, 0.2769, 0.7008], ["O", 0.9883, 0.0004, 0.964], ["Ca", 0.9896, 0.1425, 0.7426], ["O", 0.8408, 0.1671, 0.6519], ["O", 0.4816, 0.9986, 0.9611], ["O", 0.6667, 0.3499, 0.9626], ["O", 0.1715, 0.6606, 0.8304], ["O", 0.3503, 0.6778, 0.6543], ["O", 0.0936, 0.0668, 0.8279], ["O", 0.2105, 0.8963, 0.8472], ["Ti", 0.2603, 0.0707, 0.7541], ["O", 0.8262, 0.9748, 0.8531], ["O", 0.4838, 0.4825, 0.6526], ["Ti", 0.8449, 0.0122, 0.9424], ["Ti", 0.2157, 0.7463, 0.8694], ["O", 0.2894, 0.167, 0.8696], ["Ti", 0.8557, 0.5425, 0.8757], ["Ti", 0.8287, 0.8176, 0.6802], ["O", 0.6984, 0.8219, 0.6526], ["Ti", 0.1026, 0.4331, 0.9342], ["O", 0.948, 0.3058, 0.9113], ["O", 0.7257, 0.1999, 0.7338], ["O", 0.9743, 0.2546, 0.8493], ["Ti", 0.3629, 0.8355, 0.677], ["O", 0.1896, 0.8366, 0.6536], ["O", 0.4748, 0.1433, 0.7579], ["Ca", 0.0397, 0.9408, 0.874], ["O", 0.4847, 0.9842, 0.6515], ["O", 0.0626, 0.9673, 0.7562], ["O", 0.9977, 0.5163, 0.6529], ["O", 0.7645, 0.7457, 0.751], ["Ca", 0.7016, 0.2238, 0.9294], ["O", 0.3532, 0.3204, 0.811], ["O", 0.1772, 0.7262, 0.7677], ["Ti", 0.9833, 0.1413, 0.8187], ["O", 0.6852, 0.8532, 0.9626], ["O", 0.2744, 0.0119, 0.795], ["O", 0.0506, 0.5953, 0.8878]]}, "definitions": "The barrier for holes is the channel's valence edge less the insulator's, and that for electrons is the insulator's conduction edge less the channel's. By our own rule, the glass's valence edge passes over one filled level for every 20 anions, which in oxides usually puts it 0.2 to 0.7 eV under the highest, and with nitrogen can put it further. Its conduction edge passes over up to as many empty levels that are spread over fewer than ten atoms.", "run_times": ["r²SCAN and HSE06 on the channel's crystal (8 atoms): 8 s on 16 vCPUs (Intel Xeon).", "melt, quench and vibrations of the glass with PET-MAD, 6 runs (108 atoms): 1,785 to 2,761 s each on 4 vCPUs (AMD EPYC).", "r²SCAN relaxation of the glass in the DFT code, 6 runs (108 atoms): 298 to 961 s each on 16 vCPUs (Intel Xeon).", "levels of the glass in the DFT code, once with HSE06 and twice with dielectric-dependent PBE0, 6 runs (108 atoms): 415 to 753 s each on 16 vCPUs (Intel Xeon).", "melt and quench of the insulator on the channel with PET-MAD, 10 runs (280 atoms): 1,020 to 1,749 s each on 16 vCPUs (AMD EPYC, Intel Xeon).", "r²SCAN relaxation of the stack in the DFT code, 10 runs (376 atoms): 242 to 512 s each on 16 vCPUs (Intel Xeon)."]}